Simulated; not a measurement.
{"formula": "PdAu2Zn7", "space_group": "P3m1", "property": "orbital make-up of the electronic states", "method": {"name": "r²SCAN, with Löwdin's projections of the states", "program": "our DFT code", "known_error": "In our tests on 61 crystals, our DFT code and VASP agreed within 0.05 eV on a centre and 1 point on a share nine times in ten, but another choice of orbitals often changes a share by 10 to 60% of itself, and typically moves a centre by 0.1 eV, or by 0.3 for an early metal's d and 0.7 for a metal's p."}, "notes": ["Our DFT code projects the states on free atoms' orbitals, made orthogonal by Löwdin's method, and our own script averages over energy, so counts and shares are approximate.", "A shell's centre is the mean energy of the middle 80% of its filled states, over all its element's atoms, and its marks are the means around their 10% and 90% points. Its count includes its share of the bonds, so a formally empty shell has one too.", "In our tests against measurement (in arXiv:1505.05245 and arXiv:2007.11150), r²SCAN put the d states of Zn and Cd 1.6 to 3.2 eV too high.", "Energies are from the Fermi level, and states are counted down to −12 eV, or −17 for Zn 3d. A shell may have gaps between its marks, so its centre is a mean and needn't be a level. Weight in a distant band can pull a mark far out, and the centre too.", "Densities of states are of both spins, and are converged to about 5%, except beside narrow peaks and in dips. Those at the Fermi level are averaged over about 0.1 eV, so beside a steep edge they take in its tail.", "These states are calculated without spin–orbit coupling, which would split Au 5d."], "caution": "Some of these results are doubtful; see the notes after them.", "values": {"filled_shells": {"Pd 4d": {"electrons_per_atom": 9.6, "centre_eV": -3.37, "lower_mark_eV": -5.5, "upper_mark_eV": -2.2}, "Au 5d": {"electrons_per_atom": 9.8, "centre_eV": -5.08, "lower_mark_eV": -7.0, "upper_mark_eV": -3.9}, "Zn 3d": {"electrons_per_atom": 10.0, "centre_eV": -7.67, "lower_mark_eV": -8.3, "upper_mark_eV": -6.9}}, "states_at_the_fermi_level_per_eV_per_atom": 0.28, "mean_states_per_eV_per_atom_in_ranges_from_the_fermi_level": {"−1.5 to 0 eV": 0.31, "−0.3 to 0 eV": 0.3, "0 to 0.3 eV": 0.28, "0 to 1.5 eV": 0.25}, "shares_at_the_fermi_level_percent": {"Pd 4d": 5, "Au 5d": 5, "Zn 3d": 1, "the rest": 89}, "states_at_the_fermi_level_per_eV_per_atom_of_its_element": {"Pd 4d": 0.14, "Au 5d": 0.063, "Zn 3d": 0.006}}, "structure": {"cell": {"a": 4.262, "c": 10.214}, "sites": [["Pd", "1a", 0, 0, 0], ["Au", "1b", "1/3", "2/3", 0.3557], ["Au", "1c", "2/3", "1/3", 0.7126], ["Zn", "1a", 0, 0, 0.2488], ["Zn", "1a", 0, 0, 0.5315], ["Zn", "1b", "1/3", "2/3", 0.1071], ["Zn", "1b", "1/3", "2/3", 0.6149], ["Zn", "1b", "1/3", "2/3", 0.8579], ["Zn", "1c", "2/3", "1/3", 0.4417], ["Zn", "1c", "2/3", "1/3", 0.9715]], "relaxed_in": "r²SCAN", "starting_structure": "a calculated one from the Alexandria database"}, "ground_state": {"method": "r²SCAN", "program": "our DFT code", "energy_above_hull_meV_per_atom": 106, "magnetic_order": "none"}, "notes_on_the_results": {"notes": ["Within 1.5 eV of the Fermi level the density of states, per eV and atom and averaged over about 0.1 eV, is highest (0.39) at −0.90 eV. Within 1.5 eV of the Fermi level it is lowest (0.18) at +1.45 eV.", "The rest of the states lies in shells that aren't named, such as most elements' outer s, or in no orbital, as between the atoms. At the Fermi level it is so large that the named shells are a poor description. Most metals' empty p shells aren't projected on, so their neighbours' counts and shares take in part of that weight."]}, "run_times": {"this_property": ["Our DFT code, r²SCAN single point with density of states (10 atoms, 400 k-points, 2,268-point k-mesh for the density of states): 30 s on 16 vCPUs (AMD EPYC)."]}}